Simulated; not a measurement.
{"formula": "AlSbO3", "space_group": "R-3", "property": "relaxed structure and formation energy", "method": {"name": "r²SCAN+rVV10", "program": "dft", "known_error": "On layered crystals in our tests, it missed measured formation enthalpies by 0.08 eV per atom and volumes by 1.9% on average. Its competing phases and elements may have used any of our builds. Put on one zero, their energies agreed within 0.13 meV per atom in nine of ten, but about one magnetic run in fifty ended in another state."}, "notes": ["A learned potential took the relaxation's first steps, and DFT finished it. No distortion of lower symmetry was looked for, except any that an order of spins or orbitals brings, so the crystal may be unstable against one.", "The values with spin–orbit coupling rest on a further run, with no atom moved. All the others leave it out.", "The hull is built from a list of measured and predicted phases of these elements, in the same method. Most of those were relaxed by a learned potential and then loosely by DFT, which in a few left the potential's cell as it was.", "The formation energy is relative to fcc Al, rhombohedral Sb and O₂ molecules.", "The gap in r²SCAN+rVV10 is typically 20 to 30% too narrow, by our tests."], "values": {"formation_energy_eV_per_atom": -2.414, "energy_above_hull_meV_per_atom": 1, "cohesive_energy_eV_per_atom": 5.43, "band_gap_eV": 3.08, "gap_is_direct": false, "least_direct_gap_eV": 3.88, "density_g_per_cm3": 4.7, "volume_Å3_per_atom": 13.89, "magnetic_order": "none", "formation_energy_with_spin_orbit_eV_per_atom": -2.407, "band_gap_with_spin_orbit_eV": 3.08, "least_direct_gap_with_spin_orbit_eV": 3.88, "dimensions_of_bonding": 2, "is_polar": false, "nearest_neighbours_Å": {"Al–O": 1.89, "Sb–O": 1.97}, "neighbours": {"Al": "6 O at 1.89 Å [AlO₆ octahedron, angles 84 to 93°]", "Sb": "3 O at 1.97 Å [SbO₃ trigonal pyramid]", "O": "2 Al at 1.89 Å and 1 Sb at 1.97 Å"}, "shortest_distances_of_other_pairs_Å": {"Al–Al": 2.81, "Al–Sb": 3.45, "Sb–Sb": 3.94}, "lowest_mixture_of_other_formulas": [{"formula": "Al4Sb2O9", "space_group": "Pbam", "share_of_atoms": 0.75, "formation_energy_eV_per_atom": -2.737, "structure_is_by_analogy": true}, {"formula": "Sb2O3", "space_group": "Pccn", "share_of_atoms": 0.25, "formation_energy_eV_per_atom": -1.449, "structure_is_from": "the Materials Project"}], "energy_above_that_mixture_meV_per_atom": 1}, "structure": {"cell": {"a": 4.869, "c": 20.296}, "sites": [["Al", "6c", 0, 0, 0.1667], ["Sb", "6c", 0, 0, 0.4013], ["O", "18f", 0.0003, 0.3528, 0.5511]], "relaxed_in": "r²SCAN+rVV10", "before_relaxation": {"source": "a calculated one from the Alexandria database", "space_group": "R-3", "cell": {"a": 4.944, "c": 21.927}, "sites": [["Al", "6c", 0, 0, 0.1667], ["Sb", "6c", 0, 0, 0.4083], ["O", "18f", 0.0001, 0.3543, 0.5478]]}}, "notes_on_the_results": {"notes": ["Through its 6 O, Al shares edges with 3 Al, and corners with 6 Sb. Through its 3 O, Sb shares corners with 6 Al.", "The strongest bonds, judged by their lengths, form layers, and the shortest contact between those is Sb–Sb at 3.94 Å.", "The Sb₂O₃ in the mixture lies 4 meV per atom below its usual form, which is in space group Fd-3m (COD 9007609).", "Learned potentials relaxed some other structures of this formula and put them higher, and DFT didn't calculate them, so one may still be lower. Of those with another symmetry than this one, the nearest is in space group P2_12_12_1, and is estimated to lie about 115 meV per atom higher.", "The relaxed crystal is itself among the listed phases, one from Alexandria.", "No moments survive from a start with parallel spins.", "The band gap is indirect, from Γ to a point near k = (0.32, 0.27, 0.29). The least direct gap lies at a point near k = (0.31, 0.29, 0.67). Here k is in the reciprocal axes of the conventional cell."]}, "run_times": {"relaxation_and_ground_state": ["The learned potential PET-MAD, first guess at the structure, which DFT may not use (10 atoms): 9 s on 4 vCPUs (Intel Xeon).", "r²SCAN+rVV10 single point, 2 runs (10 atoms): 5 s (81 k-points, spin-polarised) and 5 s (49 k-points) on 4 vCPUs.", "r²SCAN+rVV10 relaxation, 2 runs (10 atoms): 8 s (81 k-points, 8 steps) and 9 s (320 k-points, 2 steps) on 4 vCPUs (Intel Xeon 6975P-C).", "r²SCAN+rVV10 single point with band energies, 3 runs (10 atoms, 81 k-points): from 7 s (bands at 23 k-points) to 8 s (bands at 69 k-points) on 4 vCPUs, summing to 22 s.", "r²SCAN+rVV10+SOC single point with band energies (10 atoms, 49 k-points, bands at 11 k-points): 4 s on 16 vCPUs (AMD EPYC).", "Together these used 4.9 vCPU-minutes."]}}